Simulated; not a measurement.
{"formula": "C8H18Cl2N2O2Zn", "space_group": "P-1", "property": "Bader charges", "method": {"name": "r²SCAN+rVV10, with Bader's analysis of the density", "program": "our DFT code", "known_error": "In our tests on over 100 crystals, our DFT code's and VASP's mean charges of an element differed by 0.01 e in the median, and by about 0.3 e at most, in perchlorates, where our DFT code's match a calculation with all the electrons."}, "notes": ["Sites are numbered by element in the order of the structure's list, and are given only where an element's atoms differ by 0.05 e or more.", "A Bader charge is not an oxidation state: in a salt it's usually smaller, and in an alloy it also counts how the atoms share the space.", "Our own script averages the atoms' charges, and gives any maximum of the density on a bond between two like atoms of a non-metal or metalloid to those atoms.", "The remaining notes are on the crystal's structure and ground state.", "In a crystal of molecules, the gap in r²SCAN+rVV10 was typically 35 to 45% narrower than by G₀W₀ in our tests."], "values": {"mean_charges_e": {"N": -1.13, "H": 0.09, "Zn": 1.16, "C": 0.39, "O": -1.12, "Cl": -0.7}, "charges_of_unlike_sites_e": {"H1": 0.05, "H2": 0.06, "H3": 0.04, "H4": 0.04, "H5": 0.41, "H6": 0.05, "H7": 0.07, "H8": 0.06, "H9": 0.04, "H10": 0.05, "H11": 0.46, "H12": 0.05, "H13": 0.01, "H14": 0.04, "H15": 0.06, "H16": 0.03, "H17": 0.05, "H18": 0.02, "C1": 0.3, "C2": 0.3, "C3": 0.48, "C4": 0.31, "C5": 0.3, "C6": 0.49, "C7": 0.47, "C8": 0.49}, "mean_basin_volumes_Å3": {"N": 10.5, "H": 6.2, "Zn": 11.8, "C": 7.6, "O": 13.7, "Cl": 33.2}}, "structure": {"cell": {"a": 8.217, "b": 8.155, "c": 9.388, "alpha": 90.32, "beta": 103.83, "gamma": 100.72}, "sites": [["N", "2i", 0.1449, 0.3503, 0.1562], ["N", "2i", 0.1967, 0.8145, 0.7018], ["H", "2i", -0.0104, 0.7984, 0.5175], ["H", "2i", 0.1028, 0.1457, 0.0064], ["H", "2i", 0.0952, 0.0318, 0.7085], ["H", "2i", 0.1068, 0.6351, 0.5249], ["H", "2i", 0.1669, 0.4317, 0.077], ["H", "2i", 0.1581, 0.0993, 0.1953], ["H", "2i", 0.1659, 0.8396, 0.3338], ["H", "2i", 0.237, 0.5449, 0.3188], ["H", "2i", 0.238, 0.3389, 0.3832], ["H", "2i", 0.2871, 0.0298, 0.8438], ["H", "2i", 0.3163, 0.7845, 0.7217], ["H", "2i", 0.3327, 0.2235, 0.6432], ["H", "2i", 0.3525, 0.8336, 0.4755], ["H", "2i", 0.399, 0.2974, 0.0264], ["H", "2i", 0.4042, 0.0921, 0.0905], ["H", "2i", 0.4531, 0.0609, 0.6564], ["H", "2i", 0.475, 0.5246, 0.2044], ["H", "2i", 0.4633, 0.5196, 0.6075], ["Zn", "2i", 0.1055, 0.6643, 0.8476], ["C", "2i", 0.1177, 0.7694, 0.5439], ["C", "2i", 0.1854, 0.1893, 0.1143], ["C", "2i", 0.2252, 0.8671, 0.4506], ["C", "2i", 0.2209, 0.9976, 0.7289], ["C", "2i", 0.2637, 0.4222, 0.2969], ["C", "2i", 0.3236, 0.0889, 0.629], ["C", "2i", 0.3716, 0.2121, 0.1116], ["C", "2i", 0.4473, 0.4366, 0.2874], ["O", "2i", 0.244, 0.0426, 0.4782], ["O", "2i", 0.4784, 0.2773, 0.2513], ["Cl", "2i", 0.1427, 0.41, 0.7862], ["Cl", "2i", 0.265, 0.7652, 0.0698]], "relaxed_in": "r²SCAN+rVV10", "starting_structure": "a measured one from the Crystallography Open Database"}, "ground_state": {"method": "r²SCAN+rVV10", "program": "our DFT code", "energy_above_hull_meV_per_atom": 162, "magnetic_order": "none"}, "notes_on_the_results": {"notes": ["The remaining notes are on the crystal's structure and ground state.", "Its volume ends 5% smaller than in the measured structure from which it began. The calculation leaves out thermal and zero-point expansion."]}, "run_times": {"this_property": ["Our DFT code, r²SCAN+rVV10 single point with Bader charges (66 atoms, 72 k-points): 47 s on 16 vCPUs (Intel Xeon)."]}}